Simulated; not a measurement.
{"formula": "Cs3(BF4)F2", "space_group": "Cmc2_1", "property": "spin–orbit splittings at the band edges", "method": {"name": "r²SCAN with spin–orbit coupling", "program": "dft", "known_error": "In our tests on 11 semiconductors with no atom heavier than tellurium, r²SCAN's split-off energies were typically 5% under the measured ones (in Carrier and Wei, arXiv:cond-mat/0403409), while its gaps are usually too narrow, and its spin splittings have had only one test against measurement (Sakano et al., arXiv:1205.3005)."}, "notes": ["The bands, and so the gap, were made self-consistent with spin–orbit coupling, with no atom moved.", "Coordinates of k are in the reciprocal axes of the conventional cell.", "The remaining notes are on the crystal's structure and ground state.", "The gap of a halide in r²SCAN is typically 25 to 35% too narrow, by our tests."], "caution": "The crystal's structure or ground state is in some doubt; see the notes after the results.", "structure": {"cell": {"a": 11.231, "b": 12.819, "c": 6.869}, "sites": [["Cs", "4a", 0, 0.0983, 0], ["Cs", "8b", 0.1963, 0.3892, 0.0434], ["B", "4a", 0, 0.324, 0.5837], ["F", "4a", 0, 0.3263, 0.3801], ["F", "4a", 0, 0.4266, 0.6576], ["F", "8b", 0.1019, 0.2719, 0.652], ["F", "8b", 0.1666, 0.0157, 0.2702]], "relaxed_in": "r²SCAN", "starting_structure": "a calculated one from the Alexandria database"}, "values": {"r²SCAN_gap_without_the_coupling_eV": 5.62, "r²SCAN_gap_with_the_coupling_eV": 5.61, "valence_top_at": "near k = (0.5, 0, 0)", "conduction_bottom_at": "Γ", "valence_spin_splitting_meV": 2, "conduction_spin_splitting_meV": 0, "conduction_spin_splitting_coefficient_α_eV_Å": "under 0.05"}, "ground_state": {"method": "r²SCAN", "program": "dft", "energy_above_hull_meV_per_atom": 55, "magnetic_order": "none"}, "notes_on_the_results": {"notes": ["Without the coupling, neither edge is a threefold level that lies clear of the other bands, so no split-off energy is given.", "Spins at the valence edge: the band's two branches lie 2.1 meV apart. The edge is a valley away from the k-points at which time reversal makes them meet, so it has no linear coefficient.", "Spins at the conduction edge: the band's two branches lie within 1 meV of each other. Near Γ they have no splitting that is linear in k, or one with a coefficient under 0.05 eV Å. The fit gives about 0.010, which is too small to be resolved here.", "The remaining notes are on the crystal's structure and ground state.", "The crystal's relaxation moved far from the starting structure.", "Started from a learned potential's guess instead, DFT relaxes the crystal into another form, with space group Cmc2_1 and 22.15 Å³ per atom, which is 18 meV per atom lower, and which the energy above the hull doesn't count."]}, "run_times": {"this_property": ["r²SCAN+SOC single point with band energies (20 atoms, 24 k-points, with a search for the band edges over many further k-points): 2.9 min on 16 vCPUs (Intel Xeon)."]}}